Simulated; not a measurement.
{"formula": "MnSi4P4", "space_group": "P1", "property": "Bader charges", "method": {"name": "r²SCAN, with Bader's analysis of the density", "program": "our DFT code", "known_error": "In our tests on over 100 crystals, our DFT code's and VASP's mean charges of an element differed by 0.01 e in the median, and by about 0.3 e at most, in perchlorates, where our DFT code's match a calculation with all the electrons."}, "notes": ["Sites are numbered by element in the order of the structure's list, and are given only where an element's atoms differ by 0.05 e or more.", "A Bader charge is not an oxidation state: in a salt it's usually smaller, and in an alloy it also counts how the atoms share the space.", "Our own script averages the atoms' charges, and gives any maximum of the density on a bond between two like atoms of a non-metal or metalloid to those atoms.", "Electrons between the atoms, as in an electride, count as an atom's unless the density has a maximum there.", "The remaining notes are on the crystal's structure and ground state.", "r²SCAN can give a metal moments that are too large, or that the real one lacks, and can choose the wrong order."], "values": {"mean_charges_e": {"Mn": 0.37, "Si": 1.43, "P": -1.53}, "charges_of_unlike_sites_e": {"Si1": 2.04, "Si2": 1.23, "Si3": 1.21, "Si4": 1.26, "P1": -1.48, "P2": -1.45, "P3": -1.44, "P4": -1.73}, "mean_basin_volumes_Å3": {"Mn": 11.6, "Si": 11.2, "P": 22.7}}, "structure": {"cell": {"a": 4.923, "b": 5.604, "c": 6.11, "alpha": 85.63, "beta": 68.17, "gamma": 70.49}, "sites": [["Mn", "1a", 0, 0, 0], ["Si", "1a", 0.2377, 0.3352, 0.4303], ["Si", "1a", 0.3497, 0.593, 0.8815], ["Si", "1a", 0.6796, 0.7691, 0.2158], ["Si", "1a", 0.8438, 0.966, 0.6919], ["P", "1a", 0.1593, 0.0081, 0.3102], ["P", "1a", 0.3332, 0.2175, 0.7633], ["P", "1a", 0.6282, 0.3987, 0.1169], ["P", "1a", 0.7643, 0.6363, 0.561]], "relaxed_in": "r²SCAN", "starting_structure": "a calculated one from the Alexandria database"}, "ground_state": {"method": "r²SCAN", "program": "our DFT code", "energy_above_hull_meV_per_atom": 33, "magnetic_order": "ferromagnetic"}, "run_times": {"this_property": ["Our DFT code, r²SCAN single point with Bader charges (9 atoms, 640 k-points, spin-polarised): 79 s on 16 vCPUs (AMD EPYC)."]}}